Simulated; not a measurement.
{"formula": "BiIn2SbO8", "space_group": "Cmmm", "property": "relaxed structure and formation energy", "method": {"name": "r²SCAN", "program": "dft", "known_error": "On oxides and halides in our tests, it missed measured formation enthalpies by 0.07 eV per atom and volumes by 1% on average. Its competing phases and elements may have used any of our builds. Put on one zero, their energies agreed within 0.13 meV per atom in nine of ten, but about one magnetic run in fifty ended in another state."}, "notes": ["A learned potential took the relaxation's first steps, and DFT finished it. No distortion of lower symmetry was looked for, except any that an order of spins or orbitals brings, so the crystal may be unstable against one.", "The values with spin–orbit coupling rest on a further run, with no atom moved. All the others leave it out. In our tests on four compounds of Pb, formation energies lay 0.12 eV per atom below measured enthalpies on average without the coupling, and 0.03 below with it.", "The hull is built from a list of measured and predicted phases of these elements, in the same method. Most of those were relaxed by a learned potential and then loosely by DFT, which in a few left the potential's cell as it was.", "Without spin–orbit coupling, which lowers free atoms of Tl, Pb, Bi and Po, the cohesive energy is too high.", "A label such as O1 counts that element's sites, in the structure's order.", "Our list of phases has no other structure of this formula, so none was compared.", "The gap of an oxide of Zn, Cd, In or tetravalent Sn in r²SCAN is often half the real one."], "caution": "Some of these results are doubtful; see the notes after them.", "structure": {"cell": {"a": 6.72, "b": 6.997, "c": 6.54}, "sites": [["Bi", "2a", 0, 0, 0], ["In", "4l", 0, 0.5, 0.2563], ["Sb", "2d", 0, 0, 0.5], ["O", "4g", 0.3039, 0, 0], ["O", "4h", 0.2911, 0, 0.5], ["O", "8n", 0, 0.1865, 0.2625]], "relaxed_in": "r²SCAN", "before_relaxation": {"source": "a calculated one from the Alexandria database", "space_group": "Cmmm", "cell": {"a": 6.822, "b": 7.123, "c": 6.63}, "sites": [["Bi", "2a", 0, 0, 0], ["In", "4l", 0, 0.5, 0.2566], ["Sb", "2d", 0, 0, 0.5], ["O", "4g", 0.3066, 0, 0], ["O", "4h", 0.292, 0, 0.5], ["O", "8n", 0, 0.1863, 0.2637]]}}, "values": {"formation_energy_eV_per_atom": -1.5, "energy_above_hull_meV_per_atom": 31, "cohesive_energy_eV_per_atom": 4.2, "band_gap_eV": 0.31, "gap_is_direct": true, "least_direct_gap_eV": 0.31, "density_g_per_cm3": 7.43, "volume_Å3_per_atom": 12.81, "magnetic_order": "none", "formation_energy_with_spin_orbit_eV_per_atom": -1.456, "band_gap_with_spin_orbit_eV": 0.34, "least_direct_gap_with_spin_orbit_eV": 0.34, "dimensions_of_bonding": 3, "is_polar": false, "nearest_neighbours_Å": {"Sb–O": 1.96, "Bi–O": 2.04, "In–O": 2.12}, "neighbours": {"Bi": "6 O (2 at 2.04 and 4 at 2.16 Å) [BiO₆ octahedron, angles 74 to 106°]", "In": "6 O (2 at 2.12, 2 at 2.13 and 2 at 2.19 Å) [InO₆ octahedron, angles 76 to 100°]", "Sb": "6 O (2 at 1.96 and 4 at 2.03 Å) [SbO₆ octahedron, angles 80 to 100°]", "O1": "1 Bi at 2.04 Å and 2 In at 2.13 Å", "O2": "1 Sb at 1.96 Å and 2 In at 2.12 Å", "O3": "1 Sb at 2.03 Å, 1 Bi at 2.16 Å and 1 In at 2.19 Å"}, "shortest_distances_of_other_pairs_Å": {"In–In": 3.19, "Bi–Sb": 3.27, "In–Sb": 3.72, "Bi–In": 3.75}, "lowest_mixture_of_other_formulas": [{"formula": "BiSbO4", "space_group": "C2/c", "share_of_atoms": 0.5, "formation_energy_eV_per_atom": -1.516, "structure_is_from": "the Materials Project"}, {"formula": "In2O3", "space_group": "Ia-3", "share_of_atoms": 0.417, "formation_energy_eV_per_atom": -1.851, "structure_is_from": "the Materials Project"}, {"formula": "O2", "space_group": "C2/m", "share_of_atoms": 0.083, "formation_energy_eV_per_atom": -0.028, "structure_is_from": "the Materials Project"}], "energy_above_that_mixture_meV_per_atom": 31}, "notes_on_the_results": {"notes": ["With a gap as narrow as this crystal's, r²SCAN can put the wrong valley lowest, as it does in Ge.", "Through its 6 O, Bi shares edges with 2 Sb, and corners with 8 In. Through its 6 O, In shares edges with 2 In, and corners with 4 Bi and 4 Sb. Through its 6 O, Sb shares edges with 2 Bi, and corners with 8 In.", "The formation energy is relative to rhombohedral Bi, tetragonal In, rhombohedral Sb and O₂ molecules.", "No moments survive from a start with parallel spins.", "The band gap is direct, at Γ.", "Spin–orbit coupling changes the gap by at most a third, and on average narrows the direct gaps by under a third of the least one, so the bands are taken not to be inverted by it."]}, "run_times": {"relaxation_and_ground_state": ["The learned potential PET-MAD, first guess at the structure, which DFT may not use (12 atoms): 20 s on 4 vCPUs (AMD EPYC).", "r²SCAN single point, 5 runs (12 atoms): from 6 s (72 k-points, light settings) to 14 s (256 k-points) on 4 vCPUs (AMD EPYC), summing to 47 s.", "r²SCAN relaxation (12 atoms, 108 k-points, 5 steps): 15 s on 4 vCPUs (AMD EPYC).", "r²SCAN single point with band energies (12 atoms, 150 k-points, bands at 144 k-points): 8 s on 16 vCPUs (AMD EPYC).", "r²SCAN single point with band energies (12 atoms, 150 k-points, bands at 4 k-points): 10 s on 4 vCPUs (AMD EPYC).", "r²SCAN+SOC single point with band energies, 2 runs (12 atoms, 72 k-points): 7 s (bands at 9 k-points) and 12 s (with a search for the band edges over many further k-points) on 16 vCPUs (AMD EPYC).", "Together these used 13 vCPU-minutes."]}}